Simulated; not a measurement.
{"formula": "Sr2RhCuAl4", "space_group": "Amm2", "property": "electric field gradients and quadrupole couplings", "method": {"name": "r²SCAN", "program": "dft", "known_error": "In our tests on 74 crystals, 83 quadrupole couplings of various elements lay typically 10% from the measured ones, and within 25% four times in five, though small ones can be far off."}, "notes": ["The gradients are for atoms at rest. Vzz is the tensor's principal value of largest size. A coupling is the size of eQVzz/h, for the isotope's tabulated quadrupole moment Q (Stone, IAEA, INDC(NDS)-0833, 2021). A site's number counts its element's sites in the structure's order."], "caution": "Some of these results are doubtful; see the notes after them.", "structure": {"cell": {"a": 7.293, "b": 4.172, "c": 11.452}, "sites": [["Sr", "2a", 0, 0, 0], ["Sr", "2b", 0.5, 0, 0.0909], ["Rh", "2a", 0, 0, 0.2664], ["Cu", "2b", 0.5, 0, 0.8194], ["Al", "4c", 0.188, 0, 0.7291], ["Al", "4c", 0.3134, 0, 0.3639]], "relaxed_in": "r²SCAN", "starting_structure": "a calculated one from the Open Quantum Materials Database"}, "values": {"sites": {"Sr1": {"Vzz_1e21_V_per_m2": -7.71, "asymmetry": 0.76, "isotope": "87Sr", "quadrupole_coupling_size_MHz": 56.8, "highest_NQR_line_MHz": 9.01}, "Sr2": {"Vzz_1e21_V_per_m2": 6.13, "asymmetry": 0.83, "isotope": "87Sr", "quadrupole_coupling_size_MHz": 45.2, "highest_NQR_line_MHz": 7.1}, "Rh": {"Vzz_1e21_V_per_m2": 7.25, "asymmetry": 0.32}, "Cu": {"Vzz_1e21_V_per_m2": -2.36, "asymmetry": 0.85, "Vzz_axis": "along b", "isotope": "63Cu", "quadrupole_coupling_size_MHz": 12.6, "highest_NQR_line_MHz": 7.01}, "Al1": {"Vzz_1e21_V_per_m2": 2.99, "asymmetry": 0.32, "isotope": "27Al", "quadrupole_coupling_size_MHz": 10.6, "highest_NQR_line_MHz": 3.12}, "Al2": {"Vzz_1e21_V_per_m2": 2.37, "asymmetry": 0.47, "isotope": "27Al", "quadrupole_coupling_size_MHz": 8.41, "highest_NQR_line_MHz": 2.43}}}, "ground_state": {"method": "r²SCAN", "program": "dft", "energy_above_hull_meV_per_atom": 7, "magnetic_order": "none"}, "notes_on_the_results": {"notes": ["By Löwdin's projections, Cu's d orbitals hold 9.69 electrons, and dxy + dx²−y² − (dxz + dyz)/2 − dz² is +0.02, with z along the axis of Vzz. These counts move charge from anions to cations, so they compare only between sites with like neighbours, and to about 0.03 electron. A positive imbalance makes Vzz more positive, but uneven p orbitals, which aren't counted, often outweigh it.", "At Sr1, Sr2, Rh, Al1 and Al2, a coarser mesh of k-points may change the gradient by up to a quarter, or by 0.04 × 10²¹ V/m² where it is small.", "Where the asymmetry is near 1, Vzz's sign and axis say little."]}, "run_times": {"this_property": ["r²SCAN single point with electric field gradients, 2 runs (8 atoms): 17 s (1,080 k-points) and 24 s (2,240 k-points) on 16 vCPUs (AMD EPYC).", "r²SCAN single point (8 atoms, 540 k-points): 40 s on 4 vCPUs (AMD EPYC).", "Together these used 14 vCPU-minutes."]}}